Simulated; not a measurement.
{"formula": "HfTiIr2", "space_group": "Cmcm", "property": "Mössbauer parameters", "of": {"nucleus": "193Ir"}, "method": {"name": "r²SCAN", "program": "dft", "known_error": "These runs use's own PAW data, which differ from the ground state's."}, "notes": ["Spin–orbit coupling is left out, which can move the gradients at and beside Hf and Ir. In our tests it moved some heavy elements' by next to nothing, and Bi's in Bi₂Se₃ by over half."], "structure": {"cell": {"a": 5.94, "b": 9.691, "c": 4.523}, "sites": [["Hf", "4c", 0, 0.1434, 0.25], ["Ti", "4c", 0, 0.6293, 0.25], ["Ir", "8g", 0.2445, 0.3997, 0.25]], "relaxed_in": "r²SCAN", "starting_structure": "a calculated one from the Alexandria database"}, "values": {"sites": {"Ir": {"isomer_shift_mm_per_s": 1.3, "quadrupole_splitting_mm_per_s": -0.76, "Vzz_1e21_V_per_m2": -4.85, "asymmetry": 0.34, "Vzz_axis": "towards a neighbouring Ir"}}}, "ground_state": {"method": "r²SCAN", "program": "dft", "energy_above_hull_meV_per_atom": 87, "magnetic_order": "none"}, "notes_on_the_results": {"notes": ["The parameters are for atoms at rest. Velocities are for the γ ray of 73 keV. The splitting has the sign of eQVzz, for the ground level's tabulated quadrupole moment Q of +751 mb (Stone, IAEA, INDC(NDS)-0833, 2021).", "By Löwdin's projections in the DFT code, Ir's d orbitals hold 8.00 electrons, and dxy + dx²−y² − (dxz + dyz)/2 − dz² is +0.09, with z along the axis of Vzz. These counts move charge from anions to cations, so they compare only between sites with like neighbours, and to about 0.03 electron. A positive imbalance makes Vzz more positive, but uneven p orbitals, which aren't counted, often outweigh it.", "The isomer shift is against Ir metal, from the density at the nucleus by a straight line that is fitted to the measured shifts of 7 sites. So few sites make the known error itself unsure, and five of them are complex ions, which we calculated in salts of our own choice."]}, "run_times": {"this_property": ["r²SCAN single point with electric field gradients (8 atoms, 3,120 k-points): 1.9 min on 4 vCPUs (Intel Xeon).", "r²SCAN single point with electric field gradients on a coarser k-mesh as a check (8 atoms, 1,512 k-points): 3.0 min on 4 vCPUs (Intel Xeon).", "r²SCAN single point (8 atoms, 756 k-points): 22 s on 4 vCPUs (AMD EPYC).", "Together these used 21 vCPU-minutes."]}}